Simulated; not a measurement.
{"formula": "C15H7F3N2OS", "space_group": "P-1", "property": "refractive index and optical absorption", "method": {"name": "r²SCAN+rVV10 by independent particles, moved to HSE06's gap, without excitons, local fields, phonons or spin–orbit coupling", "program": "dft", "known_error": "In our tests on three crystals of molecules or rare-gas atoms the refractive index was 6 to 9% too high, partly because their relaxed cells are denser than the measured ones."}, "notes": ["Local fields, which are strong in a molecule or a molecular ion, would lower the index most along its bonds, and can halve the birefringence, though they hardly changed a carbonate's.", "The onsets rest on HSE06's gap, which is too narrow in such crystals, and leave out excitons, which lower a real edge and so take back much of that error, or reverse it. In our two tests, that gap lay 0.3 and 0.4 eV above the measured edge of absorption.", "Coordinates of k are in the reciprocal axes of the conventional cell.", "The remaining notes are on the crystal's structure and ground state.", "In a crystal of molecules, the gap in r²SCAN+rVV10 was typically 35 to 45% narrower than by G₀W₀ in our tests."], "structure": {"cell": {"a": 7.831, "b": 7.989, "c": 11.18, "alpha": 101.94, "beta": 102.31, "gamma": 95.99}, "sites": [["C", "2i", 0.0167, 0.2655, 0.4644], ["C", "2i", 0.0388, 0.8998, 0.7508], ["C", "2i", 0.0811, 0.8698, 0.6339], ["C", "2i", 0.0982, 0.2072, 0.2294], ["C", "2i", 0.1139, 0.699, 0.1], ["C", "2i", 0.1351, 0.5941, 0.185], ["C", "2i", 0.1542, 0.3736, 0.4454], ["C", "2i", 0.1913, 0.3437, 0.3279], ["C", "2i", 0.2542, 0.7583, 0.0539], ["C", "2i", 0.2998, 0.546, 0.2257], ["C", "2i", 0.3917, 0.4534, 0.7841], ["C", "2i", 0.4373, 0.9035, 0.6445], ["C", "2i", 0.4186, 0.71, 0.0938], ["C", "2i", 0.437, 0.2339, 0.9537], ["C", "2i", 0.4434, 0.6025, 0.1799], ["H", "2i", -0.0134, 0.2866, 0.5561], ["H", "2i", -0.0155, 0.734, 0.0688], ["H", "2i", 0.0236, 0.5483, 0.2191], ["H", "2i", 0.1135, 1.0073, 0.8257], ["H", "2i", 0.136, 0.1848, 0.1404], ["H", "2i", 0.2318, 0.4789, 0.5208], ["H", "2i", 0.2383, 0.8401, -0.0124], ["O", "2i", 0.3331, 0.449, 0.3112], ["N", "2i", 0.2572, 0.5011, 0.7578], ["N", "2i", 0.3191, 0.1904, 0.9932], ["S", "2i", 0.2501, 0.0149, 0.6086], ["F", "2i", 0.4249, 0.753, 0.5605], ["F", "2i", 0.4181, 0.9927, 0.3584], ["F", "2i", 0.4637, 0.868, 0.7585]], "relaxed_in": "r²SCAN+rVV10", "starting_structure": "a measured one from the Crystallography Open Database"}, "values": {"refractive_index_at_long_wavelengths": 1.79, "electronic_permittivity": 3.2, "refractive_index_at_589_nm": 1.85, "refractive_index_at_589_nm_by_polarisation": {"at 45° from b": 1.64, "at 47° from c": 1.82, "at 27° from a": 2.06}, "birefringence_at_long_wavelengths": 0.358, "birefringence_at_589_nm": 0.416, "abbe_number": 17, "onset_of_direct_absorption_at_1_per_μm_eV": 3.73, "onset_above_band_gap_eV": 0.03, "onset_of_direct_absorption_at_10_per_μm_eV": 3.82, "direct_absorption_at_589_nm_per_μm": 0, "efficiency_of_an_ideal_solar_cell_0.5_μm_thick_by_direct_absorption_percent": 0.5}, "ground_state": {"method": "r²SCAN+rVV10", "program": "dft", "energy_above_hull_meV_per_atom": 370, "magnetic_order": "none"}, "notes_on_the_results": {"notes": ["Every transition is moved up by 0.80 eV, which makes the least direct gap 3.72 eV, as in HSE06. That is also its band gap, to within 0.02 eV.", "The transition across r²SCAN+rVV10's least direct gap, at a point near k = (0.01, −0.29, 0.28), is forbidden or nearly so: its Kane energy 2|p|²/m is under 0.01 eV. The first transition at that point whose mean Kane energy is 1 eV or more lies 1.15 eV higher.", "Some polarisation reaches 1 per μm at 3.72 eV, and at 4.42 eV all of them do, a spread of 0.70 eV. The first polarisation lies at 11° from a and the last at 30° from c, 69° apart.", "Up to 11 eV, the mean ε₂, smoothed by 0.1 eV, has peaks of 1.7 at 4.0 eV, 3.4 at 4.9 eV, 5.0 at 6.0 eV and 3.1 at 9.1 eV.", "The remaining notes are on the crystal's structure and ground state.", "Its volume ends 8% smaller than in the measured structure from which it began. The calculation leaves out thermal and zero-point expansion."]}, "run_times": {"this_property": ["HSE06 single point with band energies (58 atoms, 18 k-points, bands at 8 k-points): 44 s on 32 vCPUs (Intel Xeon).", "r²SCAN+rVV10 single point with independent-particle optics (58 atoms, 36 k-points, 262 bands, k·p interpolation between the k-points): 2.8 min on 16 vCPUs (Intel Xeon).", "r²SCAN+rVV10 single point with independent-particle optics (58 atoms, 36 k-points, 1 k-point for the optics, 85 empty bands): 55 s on 16 vCPUs (Intel Xeon).", "Together these used 83 vCPU-minutes."]}}